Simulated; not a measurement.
{"formula": "Rb2CeW3O12", "space_group": "R-3m", "property": "electric field gradients and quadrupole couplings", "method": {"name": "r²SCAN", "program": "dft", "known_error": "In our tests on 74 crystals, 83 quadrupole couplings of various elements lay typically 10% from the measured ones, and within 25% four times in five, though small ones can be far off."}, "notes": ["The gradients are for atoms at rest. Vzz is the tensor's principal value of largest size. A coupling is the size of eQVzz/h, for the isotope's tabulated quadrupole moment Q (Stone, IAEA, INDC(NDS)-0833, 2021). A site's number counts its element's sites in the structure's order.", "Spin–orbit coupling is left out, which can move the gradients at and beside Ce and W. In our tests it moved some heavy elements' by next to nothing, and Bi's in Bi₂Se₃ by over half.", "We haven't compared a gradient at W with measurement, so the known error doesn't cover it.", "The remaining notes are on the crystal's structure and ground state.", "The gap in r²SCAN is typically 20 to 30% too narrow, by our tests.", "With spin–orbit coupling a gap in r²SCAN is usually too narrow, so it needn't be nearer the real one than the gap without."], "structure": {"cell": {"a": 7.365, "c": 18.797}, "sites": [["Rb", "6c", 0, 0, 0.3716], ["Ce", "3a", 0, 0, 0], ["W", "9d", 0.5, 0, 0.5], ["O", "18h", 0.122, 0.878, 0.1779], ["O", "18h", 0.1445, 0.8555, 0.9325]], "relaxed_in": "r²SCAN", "starting_structure": "a calculated one from the Alexandria database"}, "values": {"sites": {"Rb": {"Vzz_1e21_V_per_m2": -0.64, "asymmetry": 0.0, "Vzz_axis": "along c", "isotope": "87Rb", "quadrupole_coupling_size_MHz": 2.07, "highest_NQR_line_MHz": 1.04}, "Ce": {"Vzz_1e21_V_per_m2": 4.75, "asymmetry": 0.0}, "W": {"Vzz_1e21_V_per_m2": -23.5, "asymmetry": 0.4}, "O1": {"Vzz_1e21_V_per_m2": -3.86, "asymmetry": 0.71, "isotope": "17O", "quadrupole_coupling_size_MHz": 2.39, "highest_NQR_line_MHz": 0.663}, "O2": {"Vzz_1e21_V_per_m2": -0.33, "asymmetry": 0.03, "isotope": "17O", "quadrupole_coupling_size_MHz": 0.204, "highest_NQR_line_MHz": 0.061}}}, "ground_state": {"method": "r²SCAN", "program": "dft", "energy_above_hull_meV_per_atom": 64, "magnetic_order": "none"}, "run_times": {"this_property": ["r²SCAN single point with electric field gradients (18 atoms, 5×5×5 k-mesh): 31 s on 4 vCPUs (Intel Xeon)."]}}